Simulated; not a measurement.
{"formula": "BaLa8Ir5", "space_group": "C2/m", "property": "electric field gradients and quadrupole couplings", "method": {"name": "r²SCAN", "program": "dft", "known_error": "These runs use the DFT code's usual PAW data, as the ground state did."}, "notes": ["The gradients are for atoms at rest. Vzz is the tensor's principal value of largest size. A coupling is the size of eQVzz/h, for the isotope's tabulated quadrupole moment Q (Stone, IAEA, INDC(NDS)-0833, 2021). A site's number counts its element's sites in the structure's order.", "Spin–orbit coupling is left out, which can move the gradients at and beside Ir. In our tests it moved some heavy elements' by next to nothing, and Bi's in Bi₂Se₃ by over half.", "The gradients are those of the magnetic state, whose order, uneven filling of the orbitals or slight distortion can give a site a gradient or an asymmetry that the structure's symmetry forbids. Where it makes a site's atoms differ, the largest is given. An NQR line leaves out the hyperfine field of that order, which would split it."], "caution": "Some of these results are doubtful; see the notes after them.", "structure": {"cell": {"a": 21.971, "b": 4.292, "c": 10.385, "beta": 103.65}, "sites": [["Ba", "2a", 0, 0, 0], ["La", "4i", 0.0727, 0, 0.6524], ["La", "4i", 0.2573, 0, 0.3378], ["La", "4i", 0.3206, 0, 0.0132], ["La", "4i", 0.4024, 0, 0.6397], ["Ir", "2d", 0, 0.5, 0.5], ["Ir", "4i", 0.1667, 0, 0.5074], ["Ir", "4i", 0.2024, 0, 0.8206]], "relaxed_in": "r²SCAN", "starting_structure": "a calculated one from the Alexandria database"}, "values": {"sites": {"Ba": {"Vzz_1e21_V_per_m2": -4.0, "asymmetry": 0.24, "isotope": "137Ba", "quadrupole_coupling_size_MHz": 22.8, "highest_NQR_line_MHz": 11.5}, "La1": {"Vzz_1e21_V_per_m2": 7.6, "asymmetry": 0.8, "isotope": "139La", "quadrupole_coupling_size_MHz": 37.8, "highest_NQR_line_MHz": 7.56}, "La2": {"Vzz_1e21_V_per_m2": 6.24, "asymmetry": 0.16, "isotope": "139La", "quadrupole_coupling_size_MHz": 31.1, "highest_NQR_line_MHz": 6.64}, "La3": {"Vzz_1e21_V_per_m2": -3.42, "asymmetry": 0.68, "isotope": "139La", "quadrupole_coupling_size_MHz": 17.0, "highest_NQR_line_MHz": 3.48}, "La4": {"Vzz_1e21_V_per_m2": -3.54, "asymmetry": 0.91, "isotope": "139La", "quadrupole_coupling_size_MHz": 17.6, "highest_NQR_line_MHz": 3.44}, "Ir1": {"Vzz_1e21_V_per_m2": -9.69, "asymmetry": 0.76, "Vzz_axis": "at 75° to its shortest bond (to La)", "isotope": "191Ir", "quadrupole_coupling_size_MHz": 191, "highest_NQR_line_MHz": 104}, "Ir2": {"Vzz_1e21_V_per_m2": -17.1, "asymmetry": 0.03, "Vzz_axis": "towards a neighbouring Ir", "isotope": "191Ir", "quadrupole_coupling_size_MHz": 337, "highest_NQR_line_MHz": 169}, "Ir3": {"Vzz_1e21_V_per_m2": -14.2, "asymmetry": 0.67, "Vzz_axis": "towards a neighbouring Ir", "isotope": "191Ir", "quadrupole_coupling_size_MHz": 279, "highest_NQR_line_MHz": 150}}}, "ground_state": {"method": "r²SCAN", "program": "dft", "energy_above_hull_meV_per_atom": 16, "magnetic_order": "ferromagnetic", "kind_of_order_is_decided_in_this_method": false}, "notes_on_the_results": {"notes": ["By Löwdin's projections in the DFT code, Ir1's d orbitals hold 8.18 electrons, and dxy + dx²−y² − (dxz + dyz)/2 − dz² is −0.02, with z along the axis of Vzz; Ir2's d orbitals hold 8.14 electrons, and dxy + dx²−y² − (dxz + dyz)/2 − dz² is +0.01, with z along the axis of Vzz; Ir3's d orbitals hold 8.13 electrons, and dxy + dx²−y² − (dxz + dyz)/2 − dz² is +0.04, with z along the axis of Vzz. These counts move charge from anions to cations, so they compare only between sites with like neighbours, and to about 0.03 electron. A positive imbalance makes Vzz more positive, but uneven p orbitals, which aren't counted, often outweigh it.", "The gradient at Ir1, Ir2 and Ir3 is less sure than the known error says.", "At Ba, La1, La2, La3 and La4, a coarser mesh of k-points may change the gradient by up to a quarter, or by 0.04 × 10²¹ V/m² where it is small.", "Where the asymmetry is near 1, Vzz's sign and axis say little.", "The remaining notes are on the crystal's structure and ground state.", "The magnetic order is undecided, since no order with opposed spins was tried. DFT often gives a metal weak moments that the real one lacks, so this one's may not be real."]}, "run_times": {"this_property": ["r²SCAN single point with electric field gradients (14 atoms, 450 k-points, spin-polarised): 15 min on 16 vCPUs (Intel Xeon).", "r²SCAN single point with electric field gradients on a coarser k-mesh as a check (14 atoms, 192 k-points, spin-polarised): 11 min on 16 vCPUs (Intel Xeon).", "r²SCAN single point, 2 runs (14 atoms, 192 k-points, spin-polarised): 3.0 to 3.3 min each on 16 vCPUs (AMD EPYC).", "Together these used 8.6 vCPU-hours."]}}